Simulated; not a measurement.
{"formula": "PdAuAl", "space_group": "P-1", "property": "relaxed structure and formation energy", "method": {"name": "r²SCAN", "program": "our DFT code", "known_error": "On alloys and other crystals with few anions or none in our tests, it missed measured formation enthalpies by 0.05 eV per atom and volumes by 1.5% on average. Its competing phases and elements may have used any of our builds. Put on one zero, their energies agreed within 0.13 meV per atom in nine of ten, but about one magnetic run in fifty ended in another state."}, "notes": ["A learned potential took the relaxation's first steps, and DFT finished it. No distortion of lower symmetry was looked for, except any that an order of spins or orbitals brings, so the crystal may be unstable against one.", "The values with spin–orbit coupling rest on a further run, with no atom moved. All the others leave it out. In our tests on six compounds, our DFT code and VASP differed by 0.01 eV per atom on average in the coupling's effect on the formation energy.", "The hull is built from a list of measured and predicted phases of these elements, in the same method. Most of those were relaxed by a learned potential and then loosely by DFT, which in a few left the potential's cell as it was.", "In our tests the cohesive energies of 22 transition metals missed by 0.4 eV per atom on average, and a compound carries its elements' errors in proportion.", "The states at the Fermi level are averaged over about 0.1 eV.", "The formation energy is relative to fcc Pd (ferromagnetic in r²SCAN, unlike the real metal; the moments lower that metal by about 10 meV per Pd atom), fcc Au and fcc Al."], "values": {"formation_energy_eV_per_atom": -0.553, "energy_above_hull_meV_per_atom": 69, "cohesive_energy_eV_per_atom": 4.26, "band_gap_eV": 0.0, "states_at_fermi_level_per_eV_per_atom": 0.27, "unenhanced_sommerfeld_coefficient_mJ_per_K2_per_mol_of_atoms": 0.65, "density_g_per_cm3": 11.81, "volume_Å3_per_atom": 15.49, "magnetic_order": "none", "formation_energy_with_spin_orbit_eV_per_atom": -0.565, "band_gap_with_spin_orbit_eV": 0.0, "states_at_fermi_level_with_spin_orbit_per_eV_per_atom": 0.27, "dimensions_of_bonding": 3, "is_polar": false, "nearest_neighbours_Å": {"Au–Al": 2.57, "Pd–Al": 2.58}, "neighbours": {"Pd": "5 Al (4 at 2.58 to 2.72 and 1 at 3.26 Å), 2 Pd at 2.79 and 2.83 Å and 6 Au at 2.85 to 3.08 Å", "Au": "4 Al at 2.57 to 2.84 Å, 2 Au at 2.77 and 2.81 Å and 6 Pd at 2.85 to 3.08 Å", "Al": "4 Au at 2.57 to 2.84 Å, 5 Pd (4 at 2.58 to 2.72 and 1 at 3.26 Å) and 1 Al at 2.85 Å [1 more Al at 3.21 Å]"}, "lowest_mixture_of_other_formulas": [{"formula": "PdAl", "space_group": "P2_13", "share_of_atoms": 0.667, "formation_energy_eV_per_atom": -0.926, "structure_is_from": "the Materials Project"}, {"formula": "Au", "share_of_atoms": 0.333}], "energy_above_that_mixture_meV_per_atom": 64}, "structure": {"cell": {"a": 4.391, "b": 4.965, "c": 5.177, "alpha": 102.17, "beta": 114.12, "gamma": 104.9}, "sites": [["Pd", "2i", 0.2099, 0.2358, 0.2852], ["Au", "2i", 0.4787, 0.7728, 0.1156], ["Al", "2i", 0.1046, 0.7277, 0.3902]], "relaxed_in": "r²SCAN", "before_relaxation": {"source": "a calculated one from the Alexandria database", "space_group": "P-1", "cell": {"a": 4.396, "b": 5.036, "c": 5.261, "alpha": 102.64, "beta": 114.1, "gamma": 104.72}, "sites": [["Pd", "2i", 0.21, 0.233, 0.2872], ["Au", "2i", 0.4811, 0.774, 0.1165], ["Al", "2i", 0.1052, 0.7237, 0.3893]]}}, "notes_on_the_results": {"notes": ["The crystal lies 69 meV per atom above another structure of this formula, one built by analogy with a form of PdAuGa, in space group P-62m. That structure has a formation energy of −0.622 eV per atom and 15.4 Å³ per atom, and is listed with 9 atoms in its primitive cell. On its own mesh of k-points, that structure's gap is zero in r²SCAN.", "No lower state came from starting with parallel spins."]}, "run_times": {"relaxation_and_ground_state": ["The learned potential PET-MAD, first guess at the structure, which DFT may not use (6 atoms): 17 s on 4 vCPUs (AMD EPYC).", "Our DFT code, r²SCAN single point, 2 runs (6 atoms): 13 s (100 k-points, spin-polarised) and 17 s (378 k-points, light settings) on 4 vCPUs (Intel Xeon).", "Our DFT code, r²SCAN single point, 3 runs (6 atoms): from 7 s (378 k-points, spin-polarised, light settings) to 28 s (990 k-points) on 16 vCPUs (Intel Xeon), summing to 48 s.", "Our DFT code, r²SCAN relaxation, 2 runs (6 atoms): 22 s (441 k-points, 7 steps) and 46 s (990 k-points, 5 steps) on 16 vCPUs (Intel Xeon).", "Our DFT code, r²SCAN single point with band energies (6 atoms, 504 k-points, bands at 1,219 k-points): 15 s on 16 vCPUs (Intel Xeon).", "Our DFT code, r²SCAN single point with density of states (6 atoms, 210 k-points, 1,680-point k-mesh for the density of states): 9 s on 16 vCPUs (Intel Xeon).", "Our DFT code, r²SCAN+SOC single point with density of states (6 atoms, 210 k-points, 1,680-point k-mesh for the density of states): 43 s on 16 vCPUs (Intel Xeon).", "Together these used 52 vCPU-minutes."]}}